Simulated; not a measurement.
{"formula": "Ca2V2O7", "space_group": "C2/m", "property": "point defect", "of": {"defect": "V on Ca's site"}, "method": {"name": "DD-RSH-CAM supercell at one k-point, with the atoms held where r²SCAN left them after a search in PBEsol, and corrected for its size", "program": "VASP 6.6.1, with our DFT code for the band gap and the permittivities, and pydefect 0.10.1 for the correction"}, "notes": ["Charges from +3 to −3 were calculated, in a supercell of 66 atoms whose images lie 9.9 Å apart. There, at one mean-value k-point, away from Γ, VASP relaxed 39 defect structures with PBEsol, and then, with r²SCAN, the best at each charge that the defect held. A relaxation stops, often at its first step in the second functional, once it is predicted to gain under 4 meV more in the first or 8 meV in the second, and that gain is counted. One that runs out of steps may have up to 50 meV left. The size correction (after Kumagai and Oba) uses a static permittivity of 8.1 to 10.2 by axis.", "VASP then ran DD-RSH-CAM on five of the defect's structures and on the perfect cell, with the atoms held. Those are the states that were stable in r²SCAN or might become so, with any other spin that lay lowest in PBEsol but that neither of the two could hold, and the hybrid hasn't tested any other charge. The valence-band top is the perfect cell's highest level, moved by r²SCAN's step from its k-point to the true top, and the gap of 6.7 eV is DD-RSH-CAM's by our DFT code. DD-RSH-CAM's share of exact exchange falls from 100% at short range to 29% at long range, which is the inverse of the crystal's electronic permittivity, and is half way between at 0.4 Å. Where a band edge is made of d levels whose shell isn't full, DD-RSH-CAM's gap can be far too wide: by 1 to 3 eV in the monoxides from MnO to NiO (Liu et al., 2020, J. Phys.: Condens. Matter 32, 015502). In our tests it is 0.7 eV too wide in TiO₂, whose shell is empty, and in LiCoO₂, whose cobalt has no moment, it is 6.5 eV where HSE06 gives 4.2.", "Where V has a partly filled d or f shell, its levels are less sure, since its structures and spins come from semilocal functionals, and a hybrid too can misplace such a shell.", "Only the nearest neighbours are listed, so longer bonds may be left out.", "The remaining notes are on the crystal's structure and ground state.", "In our tests on thirteen oxides of pentavalent V, the gap in r²SCAN was from 13% narrower than the measured one to 30% wider, and more often wider."], "caution": "Some of these results are doubtful; see the notes after them.", "values": {"host_band_gap_eV": 6.73, "stable_charges": null, "transition_levels": [{"charges": "+3/+2", "above_valence_band_eV": null, "below_conduction_band_eV": null}, {"charges": "+2/+1", "above_valence_band_eV": null, "below_conduction_band_eV": null}]}, "structure": {"cell": {"a": 7.221, "b": 9.262, "c": 4.951, "beta": 102.31}, "sites": [["Ca", "4g", 0, 0.3054, 0], ["V", "4i", 0.225, 0, 0.4105], ["O", "2c", 0, 0, 0.5], ["O", "4i", 0.3864, 0, 0.7123], ["O", "8j", 0.2408, 0.1503, 0.2227]], "relaxed_in": "r²SCAN", "starting_structure": "a calculated one from the Alexandria database"}, "ground_state": {"method": "r²SCAN", "program": "our DFT code", "energy_above_hull_meV_per_atom": 0, "magnetic_order": "none"}, "notes_on_the_results": {"notes": ["The study in r²SCAN has these doubts. A separate search, for the crystal's doping limits, found this defect lower, with a formation energy at the valence-band top of −6.26 eV at a charge of +3. So which charges are stable isn't settled, nor is any level or energy that this undercuts. The hybrid ran only on its structures, so a level beside a charge of +3 and +2 isn't settled here either.", "A charge of −3 isn't counted, since its last carriers are probably the band's own, which only so small a cell holds near the defect.", "As the Fermi level rises through the gap, the defect's charge seems to go from +3 to +2, then +1, then −3. (+3/+2) isn't settled, and came out 0.61 eV above the valence-band top and 6.12 eV below the conduction-band bottom. (+2/+1) isn't settled, and came out 2.22 eV above the valence-band top and 4.51 eV below the conduction-band bottom. (+1/−3) isn't settled: at a charge of −1, a further hole may well be held like the one before it, but this method can't show by how much. The charge of +1 may not be stable at all, since the state at a charge of −2 may lie lower.", "Counting from the valence-band top, the study from r²SCAN's energies, in HSE06's gap of 4.8 eV, has (+3/+2) at 1.41 eV; (+2/+1) at 2.31 eV; (+1/0) at 3.41 eV. That puts (+3/+2) 3.37 eV, (+2/+1) 2.47 eV and (+1/0) 1.37 eV below HSE06's conduction-band bottom. Not all of that study's levels are settled.", "At a charge of +3, it has 6 O at 1.79 to 2.00 Å, where Ca had 6 O at 2.34 to 2.40 Å, and 3 O atoms have moved 0.6 to 0.8 Å towards the defect's site. At a charge of +2, with one unpaired electron and 90% of the atoms' spin on one V, it has 6 O at 1.83 to 2.08 Å, where Ca had 6 O at 2.34 to 2.40 Å, and 2 O atoms have moved 0.6 to 0.7 Å towards the defect's site. At a charge of +1, with two unpaired electrons and 95% of the atoms' spin on one V, it has 6 O at 1.96 to 2.09 Å, where Ca had 6 O at 2.34 to 2.40 Å. At a charge of −3, with two unpaired electrons and 95% of the atoms' spin on four V, it has 6 O at 2.01 to 2.15 Å, where Ca had 6 O at 2.34 to 2.40 Å.", "At a charge of −3, DD-RSH-CAM leaves a force of 4.3 eV/Å, net of any in the perfect cell, on an atom, so that state might gain up to some tenths of an eV by relaxing.", "These further numbers aren't settled. By DD-RSH-CAM's own states, at +3, +2, +1, 0 and −3, (+1/−3) lies 1.71 eV below the conduction-band bottom."], "on_the_method": {"known_error": "This sort of defect wasn't checked systematically, but donors' levels deeper than 0.1 eV were 0.4 eV from measured ones on average, and anion vacancies' 0.2 eV."}}, "run_times": {"this_property": ["Our DFT code, r²SCAN DFPT permittivity and Born charges with their ground state (11 atoms, 60 k-points, further k-points of its own for the field's response): 10 s on 16 vCPUs (AMD EPYC).", "Our DFT code, RPA@r²SCAN dielectric matrix at one q-point with its ground state (11 atoms, 3 k-points, 675 empty bands, 150 eV screening cutoff): 9 s on 16 vCPUs (AMD EPYC).", "Our DFT code, DD-RSH-CAM single point (11 atoms, 36 k-points): 31 s on 16 vCPUs (AMD EPYC).", "Our DFT code, DD-RSH-CAM's screened stand-in single point with band energies (11 atoms, 36 k-points, bands at 4 k-points): 55 s on 16 vCPUs (AMD EPYC).", "Our DFT code, r²SCAN single point (11 atoms, 60 k-points): 8 s on 4 vCPUs (AMD EPYC).", "Our DFT code, HSE06 single point with band energies (11 atoms, 36 k-points, bands at 4 k-points): 43 s on 16 vCPUs (AMD EPYC).", "Our DFT code, r²SCAN single point with band energies (11 atoms, 135 k-points, bands at 4 k-points): 10 s on 4 vCPUs (AMD EPYC).", "Our DFT code, r²SCAN DFPT Γ-point phonons, permittivity and Born charges with their ground state (11 atoms, 60 k-points, further k-points of its own for the field's response): 19 s on 16 vCPUs (AMD EPYC).", "pydefect, finite-size charge corrections, 43 runs: 2 to 4 s each on 4 vCPUs, summing to 99 s.", "Its runs, timed or not, include those on the perfect crystal, and the semilocal search for the defect's structures."]}}